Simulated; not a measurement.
{"formula": "LuRhIn5", "space_group": "P4/mmm", "property": "optical response and colour of a metal", "method": {"name": "r²SCAN", "program": "dft", "known_error": "In our tests on 21 metals, its reflectance near 633 nm missed the measured one by 4 percentage points in the median, but by 19 to 28 in copper, TiN and AuAl₂, and in an earlier test by 38 in VN."}, "notes": ["The spectrum is that of independent particles, without local fields or spin–orbit coupling. The free electrons' damping isn't calculated, but taken as 0.1 eV. The transitions between bands are smeared by 0.1 eV, and their lifetimes, which would smooth peaks and dips, are left out.", "A reflectance is a flat surface's at normal incidence, and the colour is that of its mirror reflection in daylight. They and ε are means over polarisations. The film is free-standing and has that mean ε, and the sunlight is AM1.5G. The sphere is far smaller than the wavelength, and a value for a range is a mean over photon energy.", "The lowest plasmon is taken as the first energy at which ε₁ rises through zero with an ε₂ under 2, or under 5 if that zero is sharp. The strongest peak of energy loss can lie far higher. Over 8 eV ε₁ often grazes zero, so the plasmon can be many eV wide, and another zero could have counted. Its energy hasn't been tested against measurement."], "values": {"unscreened_plasma_energy_of_free_electrons_eV": 5.05, "least_unscreened_plasma_energy_over_polarisations_eV": 4.27, "polarisation_of_plasmon_and_onset": "across c", "lowest_plasmon_eV": 12.42, "interband_onset_eV": null, "reflectance_percent": {"450 nm": 60, "550 nm": 58, "633 nm": 59, "650 nm": 59}, "permittivity_at_633_nm": {"ε1": -1.7, "ε2": 26}, "interband_ε2": {"0.5 eV": 34, "0.75 eV": 32, "1 eV": 32, "1.25 eV": 28, "1.5 eV": 28, "2 eV": 26, "3 eV": 14, "5 eV": 6.3}, "plasmonic_quality_−ε1/ε2_at_633_nm": 0.07, "colour_CIELAB": {"L*": 81, "a*": 1, "b*": -1, "C*": 1}, "sunlight_absorbed_by_an_opaque_piece_percent": 38, "daylight_through_a_10_nm_film_percent": 18, "width_of_hyperbolic_range_eV": 0.0, "absorption_of_a_small_sphere_in_water_um2_per_um3": {"400 to 700 nm": 14, "700 to 1350 nm": 4.8}, "mean_interband_ε2_from_800_to_2500_nm": 31}, "structure": {"cell": {"a": 4.605, "c": 7.369}, "sites": [["Lu", "1a", 0, 0, 0], ["Rh", "1b", 0, 0, 0.5], ["In", "1c", 0.5, 0.5, 0], ["In", "4i", 0, 0.5, 0.2986]], "relaxed_in": "r²SCAN", "starting_structure": "a calculated one from the Open Quantum Materials Database"}, "ground_state": {"method": "r²SCAN", "program": "dft", "energy_above_hull_meV_per_atom": 0, "magnetic_order": "none"}, "notes_on_the_results": {"notes": ["The free electrons' plasma energy is 5.05 eV (5.4 across c and 4.3 along c). The plasmon is given for light polarised across c, where the crystal conducts best. With the transitions between bands, the lowest plasmon lies at 12.42 eV, where that polarisation's ε₁ rises through zero and ε₂, with the free electrons' part, is 0.54.", "For light polarised across c, the ε₂ of the transitions between bands is already over 1 at 0.3 eV, the lowest energy that is looked at, so no onset is given. A clear window, in which it stays under 1 just above the plasmon, is looked for only where the plasmon lies under 5 eV.", "At 633 nm, by axis, ε is −3.3 + 23i across c and 1.4 + 33i along c. Depending on the polarisation, it reflects 59% across c and 61% along c, a contrast of 2 points.", "The absorption of a small sphere of it in water has no strong, clear peak between 0.5 and 5 eV, but rises to 83 μm² per μm³ by 5 eV. The sphere's plasmon needs ε₁ near −3.5 and a small ε₂.", "From 0.81 eV to 2.00 eV, ε₁ is negative for one polarisation and positive for another. But to count as hyperbolic it has to be larger in size than ε₂ in both, and no such range is 0.05 eV wide. Within that stretch it comes nearest at 1.20 eV, where ε is −5.1 + 28i across c and 5.6 + 32i along c."]}, "run_times": {"this_property": ["r²SCAN single point with independent-particle optics (7 atoms, 384 k-points, 192-point k-mesh for the optics, 110 bands, k·p interpolation between the k-points): 87 s on 4 vCPUs (Intel Xeon)."]}}